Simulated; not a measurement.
{"formula": "LiInTeS", "space_group": "Cc", "property": "refractive index and optical absorption", "method": {"name": "r²SCAN+rVV10 by independent particles, moved to HSE06's gap, without excitons, local fields, phonons or spin–orbit coupling", "program": "dft", "known_error": "In our tests on 54 crystals with direct gaps over 1.2 eV, it missed the refractive index measured below the gap by 3% on average, while Abbe numbers were about a quarter too high, and absorption near the edge was often only half the measured."}, "notes": ["If p, d or f levels of Te form a band edge, spin–orbit coupling mixes them, which can shrink the spread between polarisations.", "The onsets share the error of HSE06's gap. In our tests on 150 semiconductors to which it gave 1 to 4 eV, HSE06 missed the measured gap by 0.3 eV on average, and was up to about 1 eV too narrow in ionic ones.", "The remaining notes are on the crystal's structure and ground state.", "The gap in r²SCAN+rVV10 is typically 20 to 30% too narrow, by our tests."], "caution": "Some of these results are doubtful; see the notes after them.", "structure": {"cell": {"a": 8.57, "b": 8.582, "c": 7.214, "beta": 125.02}, "sites": [["Li", "4a", 0, 0.1574, 0], ["In", "4a", 0.0437, 0.3868, 0.5018], ["Te", "4a", 0.1485, 0.1146, 0.7517], ["S", "4a", 0.1568, 0.3779, 0.251]], "relaxed_in": "r²SCAN+rVV10", "starting_structure": "a calculated one from the Open Quantum Materials Database"}, "values": {"refractive_index_at_long_wavelengths": 2.42, "electronic_permittivity": 5.87, "refractive_index_at_589_nm": 2.64, "refractive_index_at_589_nm_by_polarisation": {"at 4° from a": 2.62, "along b": 2.64, "nearly perpendicular to the ab plane": 2.68}, "birefringence_at_long_wavelengths": 0.03, "birefringence_at_589_nm": 0.06, "abbe_number": null, "onset_of_direct_absorption_at_1_per_μm_eV": 2.48, "onset_above_band_gap_eV": 0.08, "onset_of_direct_absorption_at_10_per_μm_eV": 3.07, "direct_absorption_at_589_nm_per_μm": 0, "efficiency_of_an_ideal_solar_cell_0.5_μm_thick_by_direct_absorption_percent": 12.1}, "ground_state": {"method": "r²SCAN+rVV10", "program": "dft", "energy_above_hull_meV_per_atom": 19, "magnetic_order": "none"}, "notes_on_the_results": {"notes": ["Every transition is moved up by 0.44 eV, which makes the least direct gap 2.40 eV, as in HSE06. That is also its band gap.", "The transition across r²SCAN+rVV10's least direct gap, at Γ, is allowed: its Kane energy 2|p|²/m is 2.61 eV, as a mean over polarisations.", "Some polarisation reaches 1 per μm at 2.41 eV, and at 2.90 eV all of them do, a spread of 0.48 eV. The first polarisation lies at 5° from c and the last nearly perpendicular to the bc plane, 85° apart.", "Up to 9 eV, the mean ε₂, smoothed by 0.1 eV, has a peak of 8.5 at 6.2 eV.", "The mean index rises by 0.2430 from 656 to 486 nm, for an Abbe number of 6.8, which doesn't count, since the crystal absorbs at or near those wavelengths.", "Sunlight (AM1.5G) offers 7.5 mA/cm² above the band gap of 2.40 eV, of which a film 500 nm thick on a mirror, with no reflection at its front, absorbs 6.3. With only the radiative loss of a perfect absorber with that gap, a film's efficiency would be 12.1%.", "Spin–orbit coupling, which is left out, narrows the least direct gap by 0.10 eV, and may move the onsets by as much."]}, "run_times": {"this_property": ["HSE06 single point with band energies (8 atoms, 45 k-points, bands at 6 k-points): 12 s on 16 vCPUs (AMD EPYC).", "r²SCAN+rVV10 single point with independent-particle optics (8 atoms, 75 k-points, 78 bands, k·p interpolation between the k-points): 87 s on 4 vCPUs (Intel Xeon).", "r²SCAN+rVV10 single point with independent-particle optics (8 atoms, 75 k-points, 1 k-point for the optics, 15 empty bands): 50 s on 4 vCPUs (Intel Xeon).", "Together these used 12 vCPU-minutes."]}}